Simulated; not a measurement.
{"formula": "C20H11ClN2O3", "space_group": "P-1", "property": "electric field gradients and quadrupole couplings", "method": {"name": "r²SCAN+rVV10", "program": "dft", "known_error": "In our tests on 74 crystals, 83 quadrupole couplings of various elements lay typically 10% from the measured ones, and within 25% four times in five, though small ones can be far off."}, "notes": ["The gradients are for atoms at rest. Vzz is the tensor's principal value of largest size. A coupling is the size of eQVzz/h, for the isotope's tabulated quadrupole moment Q (Stone, IAEA, INDC(NDS)-0833, 2021). A site's number counts its element's sites in the structure's order.", "Our tests had no ²H, and no ¹⁴N in a molecule. Where water or a CH₃, NH₃ or NH₄ group turns, a measured coupling is an average, and can be far smaller."], "caution": "Some of these results are doubtful; see the notes after them.", "structure": {"cell": {"a": 8.155, "b": 9.118, "c": 10.852, "alpha": 92.99, "beta": 95.35, "gamma": 112.23}, "sites": [["C", "2i", 0.0128, 0.2439, 0.1587], ["C", "2i", 0.01, 0.7355, 0.1893], ["C", "2i", 0.052, 0.2362, 0.0287], ["C", "2i", 0.0472, 0.7242, 0.067], ["C", "2i", 0.1271, 0.2171, 0.785], ["C", "2i", 0.1305, 0.7028, 0.8147], ["C", "2i", 0.1393, 0.8679, 0.5192], ["C", "2i", 0.164, 0.6906, 0.6821], ["C", "2i", 0.1899, 0.1903, 0.0022], ["C", "2i", 0.187, 0.6667, 0.0387], ["C", "2i", 0.1966, 0.007, 0.4607], ["C", "2i", 0.2285, 0.1821, 0.8808], ["C", "2i", 0.221, 0.6604, 0.9071], ["C", "2i", 0.2351, 0.8493, 0.6265], ["C", "2i", 0.2826, 0.598, 0.6708], ["C", "2i", 0.2974, 0.5443, 0.5514], ["C", "2i", 0.352, 0.1334, 0.5106], ["C", "2i", 0.3828, 0.576, 0.7718], ["C", "2i", 0.393, 0.9771, 0.6723], ["C", "2i", 0.4515, 0.1189, 0.6168], ["H", "2i", 0.0144, 0.7704, 0.4842], ["H", "2i", 0.033, 0.6241, 0.6288], ["H", "2i", 0.0891, 0.7062, 0.2625], ["H", "2i", 0.1206, 0.02, 0.3779], ["H", "2i", 0.1581, 0.2089, 0.6905], ["H", "2i", 0.2654, 0.1625, 0.0784], ["H", "2i", 0.3381, 0.1489, 0.8605], ["H", "2i", 0.3948, 0.2435, 0.4669], ["H", "2i", 0.4387, 0.5111, 0.1511], ["H", "2i", 0.4264, 0.784, 0.3435], ["H", "2i", 0.4325, 0.4874, 0.3083], ["O", "2i", 0.0961, 0.2072, 0.2428], ["O", "2i", 0.2701, 0.6224, 0.1181], ["O", "2i", 0.3536, 0.6083, 0.8905], ["N", "2i", 0.303, 0.5016, 0.4495], ["N", "2i", 0.4889, 0.4794, 0.2295], ["Cl", "2i", 0.4729, 0.0358, 0.1967]], "relaxed_in": "r²SCAN+rVV10", "starting_structure": "a measured one from the Crystallography Open Database"}, "values": {"sites": {"C1": {"Vzz_1e21_V_per_m2": 4.18, "asymmetry": 0.14}, "C2": {"Vzz_1e21_V_per_m2": 3.48, "asymmetry": 0.11}, "C3": {"Vzz_1e21_V_per_m2": 2.63, "asymmetry": 0.34}, "C4": {"Vzz_1e21_V_per_m2": 2.26, "asymmetry": 0.52}, "C5": {"Vzz_1e21_V_per_m2": 3.39, "asymmetry": 0.03}, "C6": {"Vzz_1e21_V_per_m2": 2.34, "asymmetry": 0.29}, "C7": {"Vzz_1e21_V_per_m2": 2.74, "asymmetry": 0.33}, "C8": {"Vzz_1e21_V_per_m2": -1.31, "asymmetry": 0.35}, "C9": {"Vzz_1e21_V_per_m2": 3.53, "asymmetry": 0.09}, "C10": {"Vzz_1e21_V_per_m2": 4.27, "asymmetry": 0.25}, "C11": {"Vzz_1e21_V_per_m2": 3.24, "asymmetry": 0.05}, "C12": {"Vzz_1e21_V_per_m2": 3.59, "asymmetry": 0.0}, "C13": {"Vzz_1e21_V_per_m2": -3.61, "asymmetry": 0.36}, "C14": {"Vzz_1e21_V_per_m2": 2.01, "asymmetry": 0.6}, "C15": {"Vzz_1e21_V_per_m2": -2.38, "asymmetry": 0.58}, "C16": {"Vzz_1e21_V_per_m2": -3.73, "asymmetry": 0.09}, "C17": {"Vzz_1e21_V_per_m2": 3.17, "asymmetry": 0.11}, "C18": {"Vzz_1e21_V_per_m2": -3.21, "asymmetry": 0.3}, "C19": {"Vzz_1e21_V_per_m2": -3.46, "asymmetry": 0.96}, "C20": {"Vzz_1e21_V_per_m2": 2.63, "asymmetry": 0.34}, "H1": {"Vzz_1e21_V_per_m2": 2.84, "asymmetry": 0.08, "isotope": "2H", "quadrupole_coupling_size_MHz": 0.196, "highest_NQR_line_MHz": 0.151}, "H2": {"Vzz_1e21_V_per_m2": 2.54, "asymmetry": 0.02, "isotope": "2H", "quadrupole_coupling_size_MHz": 0.176, "highest_NQR_line_MHz": 0.133}, "H3": {"Vzz_1e21_V_per_m2": 2.84, "asymmetry": 0.04, "isotope": "2H", "quadrupole_coupling_size_MHz": 0.196, "highest_NQR_line_MHz": 0.149}, "H4": {"Vzz_1e21_V_per_m2": 2.84, "asymmetry": 0.06, "isotope": "2H", "quadrupole_coupling_size_MHz": 0.196, "highest_NQR_line_MHz": 0.15}, "H5": {"Vzz_1e21_V_per_m2": 2.83, "asymmetry": 0.05, "isotope": "2H", "quadrupole_coupling_size_MHz": 0.195, "highest_NQR_line_MHz": 0.149}, "H6": {"Vzz_1e21_V_per_m2": 2.86, "asymmetry": 0.04, "isotope": "2H", "quadrupole_coupling_size_MHz": 0.197, "highest_NQR_line_MHz": 0.15}, "H7": {"Vzz_1e21_V_per_m2": 2.85, "asymmetry": 0.05, "isotope": "2H", "quadrupole_coupling_size_MHz": 0.197, "highest_NQR_line_MHz": 0.15}, "H8": {"Vzz_1e21_V_per_m2": 2.9, "asymmetry": 0.05, "isotope": "2H", "quadrupole_coupling_size_MHz": 0.201, "highest_NQR_line_MHz": 0.153}, "H9": {"Vzz_1e21_V_per_m2": 3.49, "asymmetry": 0.16, "isotope": "2H", "quadrupole_coupling_size_MHz": 0.241, "highest_NQR_line_MHz": 0.19}, "H10": {"Vzz_1e21_V_per_m2": 2.85, "asymmetry": 0.06, "isotope": "2H", "quadrupole_coupling_size_MHz": 0.197, "highest_NQR_line_MHz": 0.151}, "H11": {"Vzz_1e21_V_per_m2": 3.09, "asymmetry": 0.2, "isotope": "2H", "quadrupole_coupling_size_MHz": 0.214, "highest_NQR_line_MHz": 0.171}, "O1": {"Vzz_1e21_V_per_m2": -18.8, "asymmetry": 0.34, "isotope": "17O", "quadrupole_coupling_size_MHz": 11.6, "highest_NQR_line_MHz": 3.41}, "O2": {"Vzz_1e21_V_per_m2": -18.0, "asymmetry": 0.24, "isotope": "17O", "quadrupole_coupling_size_MHz": 11.1, "highest_NQR_line_MHz": 3.3}, "O3": {"Vzz_1e21_V_per_m2": 16.3, "asymmetry": 0.43, "isotope": "17O", "quadrupole_coupling_size_MHz": 10.1, "highest_NQR_line_MHz": 2.92}, "N1": {"Vzz_1e21_V_per_m2": -6.65, "asymmetry": 0.67, "isotope": "14N", "quadrupole_coupling_size_MHz": 3.29, "highest_NQR_line_MHz": 3.01}, "N2": {"Vzz_1e21_V_per_m2": -7.36, "asymmetry": 0.4, "isotope": "14N", "quadrupole_coupling_size_MHz": 3.64, "highest_NQR_line_MHz": 3.09}, "Cl": {"Vzz_1e21_V_per_m2": 34.2, "asymmetry": 0.13, "Vzz_axis": "towards a neighbouring C", "isotope": "35Cl", "quadrupole_coupling_size_MHz": 67.6, "highest_NQR_line_MHz": 33.9}}}, "ground_state": {"method": "r²SCAN+rVV10", "program": "dft", "energy_above_hull_meV_per_atom": 311, "magnetic_order": "none"}, "notes_on_the_results": {"notes": ["By Löwdin's projections, Cl's p orbital along the axis of Vzz holds 1.30 electrons, and the two across it 1.94 each on average. These counts move charge from anions to cations, so they compare only between sites with like neighbours, and to about 0.03 electron. In our tests such counts followed large changes of a gradient, but not always those of about 10%.", "Where the asymmetry is near 1, Vzz's sign and axis say little.", "The remaining notes are on the crystal's structure and ground state.", "Its volume ends 7% smaller than in the measured structure from which it began. The calculation leaves out thermal and zero-point expansion.", "In our tests on crystals of molecules, so narrow a gap in r²SCAN+rVV10 was typically 25 to 40% narrower than HSE06's, which may itself be too narrow."]}, "run_times": {"this_property": ["r²SCAN+rVV10 single point with electric field gradients (74 atoms, 60 k-points): 46 s on 16 vCPUs (Intel Xeon).", "r²SCAN+rVV10 single point (74 atoms, 60 k-points): 50 s on 16 vCPUs (Intel Xeon).", "Together these used 26 vCPU-minutes."]}}